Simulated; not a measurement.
{"material": "Pd₂Al₃ with Zn on 2 of 12 Al sites", "family": "alloyed compounds of solder joints and wire bonds", "design": {"compound": "Pd2Al3", "pad_additive": "none", "pad_percent": 10, "solder_additive": "Zn", "solder_percent": 20}, "formula": "Pd4Al5Zn", "started_from": "a structure of the plain compound from a list of calculated crystals, which a learned potential may have relaxed", "space_group_of_that_start": "P-3m1", "method": "r²SCAN, at 0 K, with the cell and atoms relaxed and without spin–orbit coupling", "check_against_measurements": {"summary": "For plain compounds the change of volume passed its check against diffraction, where differences between two missed by 1.6 percentage points (root mean square, 106 crystals), or 2.1 for those of Fe and Co (19). So did an additive's effect on it in alloys without Fe or Co, missing by 0.8 in 10 series. The heat was compared with calorimetry on 52 crystals, and on 11 additions, whose effects it missed by 3.7 kJ for each mole of atoms, against a bar of 2.5, and the energy above rivals is unchecked.", "properties": {"change of volume": {"bar": "missed, with an error in an additive's effect of 1.01 percentage points in alloys with Fe or Co, the only ones that missed, against a bar of 1 and 1.7 for predicting no change", "least_change_taken_as_resolved": "2.2 percentage points"}, "heat of reaction": {"bar": "missed, with an error in a change of 11 kJ for each mole of atoms, against a bar of 8 and 27 for predicting no change", "least_change_taken_as_resolved": "11.1 kJ/mol of atoms"}}}, "warnings": "The compound is in the lowest of the ordered structures that were tried, which isn't always the one that is known, and it may form only when hot or under pressure. Most measured compounds of Cu, Ni, Fe and Co give out more heat than is calculated, so a positive heat needn't mean that one doesn't form. The rivals are the elements and a list of binary compounds, calculated in the same way, with no solid solutions or ternary compounds. Phonons aren't tested.", "volume_change_on_forming_from_the_solid_elements_percent": 3.32, "heat_of_formation_kJ_per_mole_of_atoms": -71.82, "energy_above_its_rivals_kJ_per_mole_of_atoms": 3.28, "rivals_lowest_mixture_by_shares_of_the_atoms": {"Zn": 0.1, "Pd2Al3": 0.5, "PdAl": 0.4}, "largest_move_of_an_atom_on_relaxing_angstrom": 0.03, "largest_strain_of_the_cells_shape_percent": 0.0, "keeps_its_structure_and_lies_within_5_kJ_of_its_rivals_beyond_its_plain_compounds_excess": true, "volume_cubic_angstrom_per_atom": 15.879, "density_g_per_cm3": 6.546, "structure_before_relaxing": {"cell_angstrom": [[5.1653, 0.0, 0.0], [0.0, 4.2139, 0.0], [0.0, 0.0, 7.2987]], "symbols": ["Al", "Al", "Al", "Pd", "Pd", "Zn", "Al", "Al", "Pd", "Pd"], "fractional_positions": [[0.0, 0.0, 0.0], [0.64593, 0.0, 0.33333], [0.35407, 0.5, 0.16667], [0.15777, 0.0, 0.33333], [0.84223, 0.5, 0.16667], [0.0, 0.5, 0.5], [0.64593, 0.5, 0.83333], [0.35407, 0.0, 0.66667], [0.15777, 0.5, 0.83333], [0.84223, 0.0, 0.66667]]}, "structure_after_relaxing": {"cell_angstrom": [[5.1641, 0.0, -0.0009], [0.0, 4.2119, -0.0], [-0.0013, -0.0, 7.3003]], "symbols": ["Al", "Al", "Al", "Pd", "Pd", "Zn", "Al", "Al", "Pd", "Pd"], "fractional_positions": [[0.0, 0.0, 0.0], [0.64857, -0.0, 0.33456], [0.35242, 0.5, 0.16767], [0.16023, -0.0, 0.33031], [0.83979, 0.5, 0.16395], [0.0, 0.5, 0.5], [0.64758, 0.5, 0.83233], [0.35143, 0.0, 0.66544], [0.16021, 0.5, 0.83605], [0.83977, -0.0, 0.66969]]}, "additives_sites": "One ordered arrangement, the lowest that the learned potential PET-MAD found on relaxing candidates. It also gave the starting volume.", "run_times": ["search of arrangements with the learned potential PET-MAD (20 atoms): 32 s on 16 vCPUs (AMD EPYC).", "r²SCAN relaxation of the cell, 2 runs (10 atoms): 14 to 45 s each on 16 vCPUs (AMD EPYC).", "r²SCAN bands in the DFT code (10 atoms): 19 s on 16 vCPUs (AMD EPYC)."]}